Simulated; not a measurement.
{"material": "amorphous SiO₂/largely crystalline HfO₂ with an oxide layer of 50% Ge and 50% La", "family": "dipole layers between amorphous silica and largely crystalline hafnia", "design": {"dopant": "Ge", "codopant": "La", "share": 50}, "added_cations_1e14_per_cm2": {"Ge": 3.63, "La": 3.63}, "method": "Learned potentials made this structure. NEP89 quenched the two films, and PET-MAD relaxed them, and then, with every mass set to 25 u, melted the middle of the stack at 5000 K, held it at 3200 K for 4.5 ps, cooled it to 1400 K in 9 ps and then to 100 K, and relaxed it. r²SCAN at 500 eV (PAW, Γ point, dipole correction) then relaxed it for up to 12 steps, towards 0.12 eV/Å. Atoms tagged 0 stayed where the potentials put them, and those tagged 2 moved as one body. The undoped stacks' and crystalline oxides' values were calculated beforehand in the DFT code, with the same PAW files. A threshold shift is the vacuum step of a blank, which is the same stack with a layer of HfO₂, less this stack's.", "check_against_measurements": "This method missed its check: for six elements, differences between mean shifts were 0.32 V off, where 0.25 was allowed and predicting no change gives 0.44. That supports a large change's direction, and not its size. The other quantities are unchecked. No measured shift was compared for Ge.", "limits": "There is no silicon channel, gate metal or fixed charge, and the layer was put at the interface by hand. The potentials have no explicit long-range electrostatics. PET-MAD's energies favour large dipoles more than r²SCAN's do, so it probably exaggerates differences between layers. The slab's free faces can set its gap. The melt's height is fixed by an assumed volume for each oxide, which the added thickness mostly repeats.", "note": "This is one small glass. Its step scatters from glass to glass by 0.6 to 1.2 V, depending on the layer, so only the mean of many is a prediction. A state's shares are as the DFT code divides it among the atoms, and another division would give other shares.", "zero_of_the_shifts": "The blank only adds HfO₂ to HfO₂, which should shift nothing, yet its vacuum step lies 0.26 ± 0.05 V from that of the stack with no layer, for an unknown cause. So the zero of these shifts is unsure by about that much, and those from the blank were mostly more negative than the measured ones.", "threshold_shift_of_all_cells_V": {"mean": -0.325, "standard_error": 0.071, "cells": 128, "mean_from_the_stack_with_no_layer": -0.06}, "r2SCAN": {"vacuum_step_hafnia_less_silica_eV": -0.416, "slab_gap_eV": 4.103, "highest_filled_state_shares": {"O": 0.95, "Si": 0.0, "Hf": 0.05, "La": 0.0, "Ge": 0.0}, "lowest_empty_state_shares": {"O": 0.5, "Si": 0.04, "Hf": 0.06, "La": 0.3, "Ge": 0.11}, "threshold_shift_V": -1.508, "largest_force_left_eV_per_angstrom": 0.353, "dopants": {"Ge": {"effective_coordination_number": 3.92, "oxygen_bond_angstrom": 1.752, "share_of_its_oxygens_on_Si": 0.14, "share_of_its_oxygens_on_Hf": 0.5}, "La": {"effective_coordination_number": 5.42, "oxygen_bond_angstrom": 2.421, "share_of_its_oxygens_on_Si": 0.5, "share_of_its_oxygens_on_Hf": 0.5}}, "Si_O_Si_bridges": 44, "oxygens_on_one_Si": 8, "O_O_bonds": 0}, "structure_from_the_learned_potentials": {"cell_angstrom": [10.5, 10.5, 29.0], "elements": "O O O O O Si O Si O O O O Si O Si O Si O Si O O O O Si O Si Si Si O Si O O O Si O Si Si O Si Si O O Si O O Si O Si O O O O O O O Si Si O O O O Si O O O O O O Si O O Si O O O O Hf O Hf Hf Hf Hf O O O O O O O Hf O O O O O O Hf O Hf Hf O O O O O O Hf O O O O Hf O Hf O O O Hf O Hf O O O O Hf O O O O O Hf Hf Hf O O Hf Hf O O Hf O Hf Hf Hf O O O O La O O O La O O O O La O Ge La Ge O Ge O Ge", "tags": "1110100010101001100111111110100100011111110100100011001110100000010000101121112222212122212111212212111121221121212122222211221222121111121121121111111111111111111111", "positions_angstrom": [[4.023, 1.858, 10.063], [2.683, 7.519, 9.57], [3.711, 6.36, 11.63], [7.817, 4.798, 7.842], [1.529, 5.406, 10.358], [1.522, 1.25, 6.091], [5.402, 3.393, 7.585], [4.64, 0.647, 6.222], [6.799, 8.239, 11.614], [2.52, 8.545, 5.271], [3.955, 4.946, 9.539], [1.077, 5.396, 6.572], [4.447, 0.47, 9.338], [9.558, 6.74, 7.803], [8.636, 4.002, 6.686], [9.585, 1.008, 9.278], [3.298, 7.561, 12.674], [3.071, 0.876, 5.977], [10.462, 2.067, 8.444], [4.327, 8.799, 12.391], [1.741, 7.916, 12.383], [7.74, 6.758, 9.77], [4.271, 1.291, 12.709], [0.331, 4.35, 10.423], [10.448, 1.45, 11.875], [0.306, 8.654, 11.997], [5.735, 9.43, 11.791], [1.106, 8.886, 5.988], [7.796, 6.049, 12.41], [4.436, 5.568, 5.59], [0.708, 10.421, 5.528], [0.672, 3.018, 9.574], [4.964, 9.688, 5.589], [10.241, 6.297, 6.384], [1.336, 2.779, 5.485], [5.595, 1.257, 13.634], [2.97, 6.06, 10.194], [8.46, 10.479, 11.48], [3.83, 2.399, 11.591], [9.805, 0.383, 10.767], [3.672, 6.942, 14.132], [9.5, 4.981, 9.82], [2.011, 4.146, 6.118], [0.443, 9.685, 10.734], [1.316, 8.785, 7.615], [4.153, 4.334, 8.07], [2.297, 2.691, 11.994], [5.995, 3.208, 6.061], [0.04, 7.7, 5.606], [4.352, 5.691, 7.211], [0.091, 4.007, 11.998], [10.457, 9.418, 13.357], [7.597, 3.036, 5.955], [9.241, 5.176, 5.716], [3.056, 10.131, 9.265], [0.799, 2.654, 12.549], [8.043, 7.247, 11.297], [9.753, 3.099, 7.427], [9.588, 7.662, 11.52], [5.626, 4.54, 5.196], [3.855, 8.33, 7.51], [4.02, 8.399, 5.88], [4.667, 7.1, 5.144], [5.421, 1.825, 5.457], [1.115, 1.322, 7.636], [5.454, 10.196, 10.384], [2.792, 3.655, 7.471], [5.012, 0.698, 7.806], [2.661, 8.774, 8.532], [3.067, 4.83, 5.076], [7.851, 0.548, 18.105], [8.626, 5.834, 8.772], [5.474, 1.149, 15.243], [9.12, 3.179, 19.389], [2.207, 2.032, 23.923], [0.436, 5.433, 18.386], [4.122, 9.745, 19.793], [3.695, 7.854, 19.09], [7.457, 8.43, 23.496], [2.205, 5.843, 22.401], [0.457, 8.431, 23.498], [0.457, 3.179, 23.498], [7.457, 6.956, 22.108], [9.286, 0.477, 20.322], [0.456, 9.681, 21.914], [0.773, 0.051, 17.863], [0.457, 1.708, 22.108], [5.708, 7.285, 23.922], [0.457, 4.431, 21.915], [5.638, 7.011, 18.562], [9.205, 9.724, 23.869], [3.726, 5.153, 18.052], [2.242, 5.539, 20.321], [0.76, 7.942, 19.127], [9.206, 2.032, 23.922], [9.298, 7.362, 16.835], [3.957, 8.429, 23.499], [7.456, 1.707, 22.108], [6.664, 3.134, 15.573], [5.706, 5.843, 22.4], [6.7, 8.691, 17.284], [2.156, 3.038, 19.658], [5.963, 8.569, 19.719], [7.232, 3.438, 17.519], [2.206, 7.283, 23.924], [7.604, 4.702, 14.68], [5.706, 0.594, 22.398], [9.206, 7.283, 23.923], [4.927, 7.024, 16.633], [2.228, 10.491, 20.25], [3.954, 4.429, 21.917], [0.348, 9.824, 19.744], [7.456, 9.68, 21.912], [3.586, 5.608, 15.967], [3.955, 9.679, 21.915], [7.457, 6.021, 18.467], [2.204, 9.724, 23.872], [2.206, 0.594, 22.399], [0.457, 6.958, 22.109], [9.207, 0.595, 22.397], [5.706, 2.034, 23.923], [5.706, 4.475, 23.874], [2.469, 9.717, 15.672], [9.213, 5.544, 20.346], [7.456, 3.179, 23.498], [3.957, 1.707, 22.109], [2.172, 6.957, 16.62], [3.956, 6.956, 22.112], [7.454, 4.43, 21.915], [2.204, 4.474, 23.875], [7.279, 4.295, 19.643], [9.207, 5.844, 22.399], [7.462, 10.01, 19.709], [6.621, 2.494, 13.466], [3.82, 10.393, 17.85], [3.885, 4.068, 19.832], [2.172, 6.646, 18.599], [9.206, 4.473, 23.872], [0.085, 2.898, 16.972], [8.806, 2.143, 17.582], [5.707, 9.725, 23.871], [0.454, 4.055, 19.834], [9.394, 6.822, 18.796], [3.957, 3.179, 23.499], [4.978, 4.32, 15.174], [2.052, 4.46, 15.385], [0.582, 2.391, 14.144], [10.074, 6.456, 14.228], [0.587, 8.206, 15.357], [8.921, 8.588, 19.549], [5.668, 0.458, 20.291], [5.57, 5.674, 20.183], [4.737, 9.17, 15.792], [5.639, 3.182, 19.703], [8.945, 9.645, 15.531], [4.723, 3.689, 11.752], [2.542, 1.906, 16.305], [5.591, 5.112, 13.053], [6.27, 10.322, 13.095], [8.0, 8.361, 16.19], [8.814, 0.627, 13.74], [8.425, 6.14, 14.145], [8.321, 2.009, 15.613], [1.271, 2.982, 15.733], [7.346, 7.453, 14.773], [2.296, 0.342, 17.037]]}, "structure_after_r2SCAN": {"cell_angstrom": [10.5, 10.5, 29.0], "elements": "O O O O O Si O Si O O O O Si O Si O Si O Si O O O O Si O Si Si Si O Si O O O Si O Si Si O Si Si O O Si O O Si O Si O O O O O O O Si Si O O O O Si O O O O O O Si O O Si O O O O Hf O Hf Hf Hf Hf O O O O O O O Hf O O O O O O Hf O Hf Hf O O O O O O Hf O O O O Hf O Hf O O O Hf O Hf O O O O Hf O O O O O Hf Hf Hf O O Hf Hf O O Hf O Hf Hf Hf O O O O La O O O La O O O O La O Ge La Ge O Ge O Ge", "tags": "1110100010101001100111111110100100011111110100100011001110100000010000101121112222212122212111212212111121221121212122222211221222121111121121121111111111111111111111", "positions_angstrom": [[3.991, 1.876, 10.043], [2.712, 7.529, 9.557], [3.611, 6.372, 11.622], [7.817, 4.798, 7.842], [1.504, 5.419, 10.187], [1.522, 1.25, 6.091], [5.402, 3.393, 7.585], [4.64, 0.647, 6.222], [6.588, 8.134, 11.579], [2.52, 8.545, 5.271], [4.009, 4.967, 9.542], [1.077, 5.396, 6.572], [4.395, 0.483, 9.318], [9.558, 6.74, 7.803], [8.636, 4.002, 6.686], [9.451, 1.042, 9.161], [3.103, 7.584, 12.615], [3.071, 0.876, 5.977], [10.462, 2.067, 8.444], [4.17, 8.796, 12.361], [1.57, 7.949, 12.218], [7.656, 6.758, 9.681], [4.02, 1.121, 12.605], [0.339, 4.351, 10.396], [9.814, 1.563, 11.757], [0.119, 8.69, 11.909], [5.594, 9.38, 11.745], [1.106, 8.886, 5.988], [7.614, 5.945, 12.254], [4.436, 5.568, 5.59], [0.708, 10.421, 5.528], [0.661, 3.01, 9.558], [4.964, 9.688, 5.589], [10.241, 6.297, 6.384], [1.336, 2.779, 5.485], [5.329, 1.23, 13.512], [2.958, 6.054, 10.162], [8.145, 10.322, 11.267], [3.387, 2.185, 11.55], [9.475, 0.366, 10.645], [3.339, 6.993, 14.099], [9.466, 4.981, 9.859], [2.011, 4.146, 6.118], [0.211, 9.774, 10.688], [1.316, 8.785, 7.615], [4.153, 4.334, 8.07], [1.826, 1.834, 11.738], [5.995, 3.208, 6.061], [0.04, 7.7, 5.606], [4.352, 5.691, 7.211], [0.268, 3.961, 11.97], [10.258, 9.423, 13.281], [7.597, 3.036, 5.955], [9.241, 5.176, 5.716], [2.995, 10.164, 9.223], [0.516, 2.425, 12.43], [7.88, 7.214, 11.232], [9.753, 3.099, 7.427], [9.417, 7.662, 11.456], [5.626, 4.54, 5.196], [3.855, 8.33, 7.51], [4.02, 8.399, 5.88], [4.667, 7.1, 5.144], [5.421, 1.825, 5.457], [1.115, 1.322, 7.636], [5.359, 10.146, 10.336], [2.792, 3.655, 7.471], [5.012, 0.698, 7.806], [2.661, 8.774, 8.532], [3.067, 4.83, 5.076], [7.541, 0.423, 17.942], [8.626, 5.834, 8.772], [5.226, 1.174, 15.114], [8.786, 3.035, 19.232], [1.856, 1.849, 23.771], [0.09, 5.284, 18.238], [3.782, 9.587, 19.658], [3.34, 7.7, 18.988], [7.106, 8.247, 23.344], [1.854, 5.661, 22.249], [0.105, 8.248, 23.347], [0.106, 2.996, 23.346], [7.106, 6.774, 21.956], [8.951, 0.319, 20.167], [0.105, 9.498, 21.762], [0.471, -0.137, 17.686], [0.106, 1.525, 21.957], [5.356, 7.102, 23.77], [0.106, 4.248, 21.764], [5.291, 6.875, 18.435], [8.853, 9.541, 23.718], [3.406, 5.04, 17.886], [1.885, 5.367, 20.167], [0.41, 7.786, 18.986], [8.854, 1.849, 23.77], [8.959, 7.191, 16.69], [3.606, 8.247, 23.348], [7.104, 1.524, 21.956], [6.361, 3.089, 15.478], [5.354, 5.66, 22.248], [6.383, 8.554, 17.138], [1.824, 2.897, 19.459], [5.628, 8.431, 19.563], [6.916, 3.326, 17.383], [1.855, 7.1, 23.773], [7.379, 4.578, 14.515], [5.354, 0.411, 22.246], [8.855, 7.1, 23.772], [4.57, 6.951, 16.519], [1.879, 10.336, 20.103], [3.603, 4.246, 21.765], [0.008, 9.666, 19.592], [7.105, 9.498, 21.761], [3.258, 5.537, 15.809], [3.603, 9.497, 21.763], [7.107, 5.879, 18.328], [1.853, 9.542, 23.721], [1.854, 0.412, 22.247], [0.105, 6.775, 21.958], [8.855, 0.412, 22.245], [5.355, 1.851, 23.771], [5.354, 4.292, 23.723], [2.201, 9.587, 15.53], [8.857, 5.389, 20.194], [7.105, 2.996, 23.347], [3.605, 1.524, 21.958], [1.799, 6.8, 16.49], [3.605, 6.773, 21.96], [7.103, 4.248, 21.764], [1.852, 4.291, 23.724], [6.942, 4.155, 19.502], [8.855, 5.661, 22.248], [7.124, 9.879, 19.546], [6.216, 2.553, 13.231], [3.52, 10.249, 17.717], [3.548, 3.924, 19.668], [1.827, 6.495, 18.464], [8.854, 4.29, 23.72], [-0.216, 2.737, 16.82], [8.493, 2.02, 17.435], [5.356, 9.542, 23.72], [0.127, 3.907, 19.676], [9.053, 6.673, 18.655], [3.605, 2.996, 23.348], [4.74, 4.339, 15.019], [1.789, 4.295, 15.231], [0.318, 2.192, 14.028], [9.81, 6.377, 14.1], [0.286, 8.118, 15.28], [8.57, 8.449, 19.37], [5.326, 0.304, 20.137], [5.219, 5.52, 20.041], [4.457, 9.044, 15.618], [5.298, 3.046, 19.522], [8.631, 9.518, 15.426], [3.722, 3.678, 11.947], [2.26, 1.764, 16.192], [5.35, 4.832, 12.844], [6.099, 10.31, 13.036], [7.683, 8.214, 16.057], [8.528, 0.508, 13.657], [8.165, 6.04, 14.007], [7.99, 1.931, 15.447], [0.995, 2.83, 15.604], [7.057, 7.334, 14.613], [2.01, 0.196, 16.907]]}, "run_times": ["melt and quench of 2 cells with the learned potential PET-MAD, 64 runs (166 atoms): 2,904 to 7,029 s each on 4 vCPUs (AMD EPYC, Intel Xeon).", "r²SCAN relaxation, 128 runs (166 atoms): 100 to 1,535 s each on 16 vCPUs (AMD EPYC, Intel Xeon).", "HSE06 single point, 4 runs (166 atoms): 404 to 807 s each on 16 vCPUs (AMD EPYC, Intel Xeon)."]}